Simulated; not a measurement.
{"series": "Selective deposition: EtOH [ethanol] on each surface", "what_changes": "the surface", "about": "These values are gathered from the members' own records, and the series may have further members that aren't given here. A pair of members is compared in the methods that have both. The methods disagree on it if two put it in opposite orders, each by more than any stated margin, and it's otherwise too close to tell if one is within that margin. Signs are counted likewise. A percentage is null where the mean size is within the margin. Agreement between methods doesn't show that they're right.", "quantities": [{"quantity": "the whole molecule's adsorption energy, in eV", "methods_and_checks": ["Plane-wave PAW DFT on slabs in the DFT code. Learned potentials proposed the structures, r²SCAN+rVV10 converged them, and any other method is a single point on those. Energies have no zero-point terms. The fastest of the searched reactions is taken for each member, by transition-state theory at 250 °C and 10 Pa, so its sort can change along the series. No rate can exceed the gas's collisions with a site. A star marks what is bound to the surface, and an amorphous face is one small patch, whose sites may not be typical. A product can fall back until its by-product leaves, or until a further step uses it up, which is assumed to take a second. An H atom that splits off an arriving molecule on a metal is assumed not to return. This method's transition states missed our check against measurements: r²SCAN+rVV10 put 18 of 19, mostly of small molecules on silicon and metals, lower against the gas than experiments do, and was off by 0.38 eV on average (76% of their mean size, or 3.7 decades in a rate at 250 °C), and rev-vdW-DF2 by 0.30 eV (59%). A second check judged r²SCAN+rVV10's mean errors by pass marks that we fixed beforehand. Its measurements are mostly of small molecules, and its desorptions mostly of weakly bound ones, near 200 K. The 55 free-energy barriers to desorption from metals were 22% off, mostly too high, which passes, but is no better than guessing one value for all (rev-vdW-DF2 was 30% off, mostly too low, and misses). Without Au and Ag r²SCAN+rVV10's error is 32%, which would miss. The 31 on bare oxides and graphite were 18% off, which passes (rev-vdW-DF2 was 29% off, and misses). The 20 prefactors of desorption were 1.5 decades off, mostly too high, which only just passes, but is no better than guessing one value for all. The 16 free-energy barriers to a first reaction on metals were 26% off, mostly too low, which misses (rev-vdW-DF2 was 26% off, mostly too low, and misses). The 14 free-energy barriers to a layer's decomposition on metals were 51% off, mostly too high, which misses, and is no better than guessing one value for all (rev-vdW-DF2 was 50% off, and misses). The worst was four times too high, in a perfect layer that left its fragments no free site, and 3 more layers gave no value. The 10 chances that a precursor reacts at a collision were 4.2 decades off, too high in 8, which misses, and is no better than guessing one value for all (rev-vdW-DF2 was 4.0 decades off, too high in 8, and misses). About half of those references are our estimates from the dose that saturates a face, whereas the calculation is for its best site. The 12 chances that H₂ or CH₄ reacts at a collision with a metal were 1.6 decades off, too high in 12, which passes (rev-vdW-DF2 was 1.0 decades off, too high in 10, and passes). The 43 full layers' densities were 27% off, which misses. On metals the outcome was right for 42 of 43 molecules that react on heating, and 18 of 27 that leave whole, which misses. Another 5 of its slowest cases hadn't ended. No rate was checked for a precursor of Mo, Ru or Hf, on a native oxide, or for any precursor on a layer. These are calculated steps on ideal slabs, and no forecast of whether or where a film grows, even where the methods agree. A rule that we built on such steps called 22 of 50 published cases of selective deposition rightly (44%), where always saying “no selectivity” gets 25."], "members": [{"member": "Cu₂O(100) with 5.6 bridging OH per nm² (a model of copper's native oxide)", "r²SCAN+rVV10": -0.78, "rev-vdW-DF2": -0.67, "optB88-vdW": -0.76, "HSE06-D3(BJ)": -0.74}, {"member": "Si(100)-(2×1), with one H on each dimer atom", "note": "Our H-terminated Si(100) is taken to keep all its H, but a dimer's loss of H₂ costs only 2.2 eV on average in r²SCAN+rVV10. So a hot face has some bare dimers, whose reactions are left out, and can outweigh those that are given.", "r²SCAN+rVV10": -0.33, "rev-vdW-DF2": -0.3, "optB88-vdW": -0.39, "HSE06-D3(BJ)": -0.33, "ωB97M-V": -0.39}, {"member": "TiN(111), with a full layer of O in the places of the next N, and H on one O in three", "note": "Our oxidised TiN ends in a closed, ordered layer, in which each O is bonded to three Ti, with no terminal OH or open Ti. In r²SCAN+rVV10 at 250 °C, eight inhibitors reacted 3 to 26 decades more slowly on it than on our amorphous TiO₂, so a real, disordered oxide on TiN may be far more reactive.", "r²SCAN+rVV10": -0.79, "rev-vdW-DF2": -0.74, "optB88-vdW": -0.83}, {"member": "amorphous Al₂O₃ with 7.2 OH per nm²", "r²SCAN+rVV10": -1.18, "rev-vdW-DF2": -1.04, "optB88-vdW": -1.17, "HSE06-D3(BJ)": -1.09, "ωB97M-V": -1.19}, {"member": "amorphous HfO₂ with 6.7 OH per nm²", "r²SCAN+rVV10": -1.2, "rev-vdW-DF2": -1.04, "optB88-vdW": -1.2, "HSE06-D3(BJ)": -1.16, "ωB97M-V": -1.21}, {"member": "amorphous MoO₃ with 4.1 OH per nm² (a model of molybdenum's native oxide)", "note": "D3's coefficients for Mo switch near these structures, by a step of about 0.17 eV for each such atom, so HSE06-D3(BJ)'s values are less sure.", "r²SCAN+rVV10": -1.16, "optB88-vdW": -1.2, "HSE06-D3(BJ)": -1.07, "ωB97M-V": -1.02}, {"member": "amorphous SiO₂ with 4.1 OH per nm²", "r²SCAN+rVV10": -1.0, "rev-vdW-DF2": -0.98, "optB88-vdW": -1.11, "HSE06-D3(BJ)": -1.01, "ωB97M-V": -0.96}, {"member": "amorphous Si₃N₄ with 4.3 NH₂ and 4.3 NH per nm²", "rev-vdW-DF2": -0.81, "optB88-vdW": -0.9, "ωB97M-V": -0.84}, {"member": "amorphous Ta₂O₅ with 4.7 OH per nm²", "r²SCAN+rVV10": -1.2, "rev-vdW-DF2": -1.05, "optB88-vdW": -1.24, "ωB97M-V": -1.25}, {"member": "amorphous WO₃ with 4.1 OH per nm² (a model of tungsten's native oxide)", "note": "D3's coefficients for W switch near these structures, by a step of about 0.12 eV for each such atom, so HSE06-D3(BJ)'s values are less sure.", "r²SCAN+rVV10": -1.01, "optB88-vdW": -1.01, "HSE06-D3(BJ)": -0.87}, {"member": "bare C54-TiSi₂(001)", "r²SCAN+rVV10": -1.24, "optB88-vdW": -1.2}, {"member": "bare Co(0001)", "r²SCAN+rVV10": -0.78, "rev-vdW-DF2": -0.63, "optB88-vdW": -0.69}, {"member": "bare Cu(111)", "r²SCAN+rVV10": -0.65, "rev-vdW-DF2": -0.46, "optB88-vdW": -0.53}, {"member": "bare Mo(110)", "r²SCAN+rVV10": -1.08, "rev-vdW-DF2": -0.93, "optB88-vdW": -0.96}, {"member": "bare Pt(111)", "r²SCAN+rVV10": -0.83, "rev-vdW-DF2": -0.64, "optB88-vdW": -0.7}, {"member": "bare Ru(0001)", "r²SCAN+rVV10": -1.01, "rev-vdW-DF2": -0.82, "optB88-vdW": -0.85}, {"member": "bare TiN(100)", "r²SCAN+rVV10": -0.9, "rev-vdW-DF2": -0.77, "optB88-vdW": -0.86}, {"member": "bare W(110)", "r²SCAN+rVV10": -1.14, "rev-vdW-DF2": -0.96, "optB88-vdW": -1.0}, {"member": "bare cubic TaN(100), distorted", "note": "Our TaN(100) has only three planes, which may be too few. ", "r²SCAN+rVV10": -1.29, "rev-vdW-DF2": -1.09, "optB88-vdW": -1.18}, {"member": "hydroxylated monoclinic ZrO₂(-111), with 4.5 bridging OH per nm²", "note": "The face has rearranged under the bound molecule, in that 1 of its Zr–O bonds parted. The binding includes that, and no barrier to it was searched for.", "r²SCAN+rVV10": -1.38, "rev-vdW-DF2": -1.24, "optB88-vdW": -1.33, "HSE06-D3(BJ)": -1.44, "ωB97M-V": -1.35}, {"member": "methylated amorphous SiO₂ (a model of SiOCH), with 2.8 Si–CH₃ and 1.4 OH per nm²", "r²SCAN+rVV10": -0.77, "rev-vdW-DF2": -0.73, "optB88-vdW": -0.86, "HSE06-D3(BJ)": -0.78, "ωB97M-V": -0.77}, {"member": "wurtzite CoO(0001) with 5.7 bridging OH per nm² (a model of cobalt's native oxide)", "note": "The face has rearranged under the bound molecule, in that 1 of its Co–O bonds parted. The binding includes that, and no barrier to it was searched for. On the cobalt oxide, rev-vdW-DF2 and optB88-vdW nearly close the slab's gap (to 0.1 and 0.2 eV, against 0.9 in r²SCAN+rVV10 and 2.6 in HSE06-D3(BJ)), so their values there deserve less trust. For two layers' loss by heat they put the products 0.4 to 1.1 eV (18 to 36%) below r²SCAN+rVV10's, where HSE06-D3(BJ) put them 0.3 eV above.", "r²SCAN+rVV10": -1.16, "rev-vdW-DF2": -1.08, "optB88-vdW": -1.18, "HSE06-D3(BJ)": -1.13}, {"member": "β-Si₃N₄(0001) with 6.0 OH and 6.0 NH per nm²", "r²SCAN+rVV10": -0.79, "rev-vdW-DF2": -0.73, "optB88-vdW": -0.83, "HSE06-D3(BJ)": -0.74, "ωB97M-V": -0.76}]}, {"quantity": "the energy of the fastest reaction's top, from the reactants, in eV", "methods_and_checks": ["Plane-wave PAW DFT on slabs in the DFT code. Learned potentials proposed the structures, r²SCAN+rVV10 converged them, and any other method is a single point on those. Energies have no zero-point terms. The fastest of the searched reactions is taken for each member, by transition-state theory at 250 °C and 10 Pa, so its sort can change along the series. No rate can exceed the gas's collisions with a site. A star marks what is bound to the surface, and an amorphous face is one small patch, whose sites may not be typical. A product can fall back until its by-product leaves, or until a further step uses it up, which is assumed to take a second. An H atom that splits off an arriving molecule on a metal is assumed not to return. This method's transition states missed our check against measurements: r²SCAN+rVV10 put 18 of 19, mostly of small molecules on silicon and metals, lower against the gas than experiments do, and was off by 0.38 eV on average (76% of their mean size, or 3.7 decades in a rate at 250 °C), and rev-vdW-DF2 by 0.30 eV (59%). A second check judged r²SCAN+rVV10's mean errors by pass marks that we fixed beforehand. Its measurements are mostly of small molecules, and its desorptions mostly of weakly bound ones, near 200 K. The 55 free-energy barriers to desorption from metals were 22% off, mostly too high, which passes, but is no better than guessing one value for all (rev-vdW-DF2 was 30% off, mostly too low, and misses). Without Au and Ag r²SCAN+rVV10's error is 32%, which would miss. The 31 on bare oxides and graphite were 18% off, which passes (rev-vdW-DF2 was 29% off, and misses). The 20 prefactors of desorption were 1.5 decades off, mostly too high, which only just passes, but is no better than guessing one value for all. The 16 free-energy barriers to a first reaction on metals were 26% off, mostly too low, which misses (rev-vdW-DF2 was 26% off, mostly too low, and misses). The 14 free-energy barriers to a layer's decomposition on metals were 51% off, mostly too high, which misses, and is no better than guessing one value for all (rev-vdW-DF2 was 50% off, and misses). The worst was four times too high, in a perfect layer that left its fragments no free site, and 3 more layers gave no value. The 10 chances that a precursor reacts at a collision were 4.2 decades off, too high in 8, which misses, and is no better than guessing one value for all (rev-vdW-DF2 was 4.0 decades off, too high in 8, and misses). About half of those references are our estimates from the dose that saturates a face, whereas the calculation is for its best site. The 12 chances that H₂ or CH₄ reacts at a collision with a metal were 1.6 decades off, too high in 12, which passes (rev-vdW-DF2 was 1.0 decades off, too high in 10, and passes). The 43 full layers' densities were 27% off, which misses. On metals the outcome was right for 42 of 43 molecules that react on heating, and 18 of 27 that leave whole, which misses. Another 5 of its slowest cases hadn't ended. No rate was checked for a precursor of Mo, Ru or Hf, on a native oxide, or for any precursor on a layer. These are calculated steps on ideal slabs, and no forecast of whether or where a film grows, even where the methods agree. A rule that we built on such steps called 22 of 50 published cases of selective deposition rightly (44%), where always saying “no selectivity” gets 25."], "members": [{"member": "Cu₂O(100) with 5.6 bridging OH per nm² (a model of copper's native oxide)", "note": "OH* + EtOH → OEt* + H₂O. Its top is that of an earlier step, on the one way that DFT traced back from its path's start, and another way might be lower.", "r²SCAN+rVV10": -0.05, "rev-vdW-DF2": 0.07, "optB88-vdW": -0.02, "HSE06-D3(BJ)": 0.17}, {"member": "Si(100)-(2×1), with one H on each dimer atom", "note": "EtOH → OEt* + H*, by O–H scission, opening one of the face's Si–Si bonds. Our H-terminated Si(100) is taken to keep all its H, but a dimer's loss of H₂ costs only 2.2 eV on average in r²SCAN+rVV10. So a hot face has some bare dimers, whose reactions are left out, and can outweigh those that are given.", "r²SCAN+rVV10": 0.82, "rev-vdW-DF2": 0.77, "optB88-vdW": 0.71, "HSE06-D3(BJ)": 0.8, "ωB97M-V": 0.86}, {"member": "TiN(111), with a full layer of O in the places of the next N, and H on one O in three", "note": "OH* + EtOH → OEt* + H₂O. Our oxidised TiN ends in a closed, ordered layer, in which each O is bonded to three Ti, with no terminal OH or open Ti. In r²SCAN+rVV10 at 250 °C, eight inhibitors reacted 3 to 26 decades more slowly on it than on our amorphous TiO₂, so a real, disordered oxide on TiN may be far more reactive.", "r²SCAN+rVV10": 1.53, "rev-vdW-DF2": 1.61, "optB88-vdW": 1.53}, {"member": "amorphous Al₂O₃ with 7.2 OH per nm²", "note": "OH* + EtOH → OEt* + H₂O. Another reaction is quicker, but mostly turns back (EtOH → OEt* + H*, by O–H scission).", "r²SCAN+rVV10": -0.21, "rev-vdW-DF2": -0.12, "optB88-vdW": -0.25, "HSE06-D3(BJ)": -0.14, "ωB97M-V": -0.13}, {"member": "amorphous HfO₂ with 6.7 OH per nm²", "note": "OH* + EtOH → OEt* + H₂O. In r²SCAN+rVV10 its products lie 0.56 eV above that top, which can matter more to its rate.", "r²SCAN+rVV10": -0.63, "rev-vdW-DF2": -0.51, "optB88-vdW": -0.61, "HSE06-D3(BJ)": -0.58, "ωB97M-V": -0.53}, {"member": "amorphous MoO₃ with 4.1 OH per nm² (a model of molybdenum's native oxide)", "note": "OH* + EtOH → OEt* + H₂O. D3's coefficients for Mo switch near these structures, by a step of about 0.17 eV for each such atom, so HSE06-D3(BJ)'s values are less sure.", "r²SCAN+rVV10": -0.2, "rev-vdW-DF2": -0.17, "optB88-vdW": -0.26, "HSE06-D3(BJ)": -0.15, "ωB97M-V": 0.02}, {"member": "amorphous SiO₂ with 4.1 OH per nm²", "note": "OH* + EtOH → OEt* + H₂O. A stretch of its way has no located saddle, and a higher one may lie there. One of its bonds parts where no saddle was located, so its saddle is that of another stage.", "r²SCAN+rVV10": 0.32, "rev-vdW-DF2": 0.36, "optB88-vdW": 0.32, "HSE06-D3(BJ)": 0.49, "ωB97M-V": 0.51}, {"member": "amorphous Si₃N₄ with 4.3 NH₂ and 4.3 NH per nm²", "note": "EtOH → OEt* + H*, by O–H scission, opening one of the face's Si–N bonds.", "r²SCAN+rVV10": 0.41, "rev-vdW-DF2": 0.42, "optB88-vdW": 0.36, "HSE06-D3(BJ)": 0.49, "ωB97M-V": 0.51}, {"member": "amorphous Ta₂O₅ with 4.7 OH per nm²", "note": "OH* + EtOH → OEt* + H₂O.", "r²SCAN+rVV10": -0.46, "rev-vdW-DF2": -0.39, "optB88-vdW": -0.51, "HSE06-D3(BJ)": -0.41, "ωB97M-V": -0.39}, {"member": "amorphous WO₃ with 4.1 OH per nm² (a model of tungsten's native oxide)", "note": "OH* + EtOH → OEt* + H₂O. Another reaction is quicker, but mostly turns back (EtOH → OEt* + H*, by O–H scission). D3's coefficients for W switch near these structures, by a step of about 0.12 eV for each such atom, so HSE06-D3(BJ)'s values are less sure.", "r²SCAN+rVV10": 0.4, "rev-vdW-DF2": 0.49, "optB88-vdW": 0.39, "HSE06-D3(BJ)": 0.53, "ωB97M-V": 0.53}, {"member": "bare C54-TiSi₂(001)", "note": "EtOH → OEt* + H*, by O–H scission.", "r²SCAN+rVV10": -0.7, "rev-vdW-DF2": -0.67, "optB88-vdW": -0.7}, {"member": "bare Co(0001)", "note": "EtOH → OEt* + H*, by O–H scission.", "r²SCAN+rVV10": 0.15, "rev-vdW-DF2": 0.2, "optB88-vdW": 0.17}, {"member": "bare Cu(111)", "note": "EtOH → OEt* + H*, by O–H scission.", "r²SCAN+rVV10": 0.48, "rev-vdW-DF2": 0.71, "optB88-vdW": 0.69}, {"member": "bare Mo(110)", "note": "EtOH → OEt* + H*, by O–H scission.", "r²SCAN+rVV10": -0.83, "rev-vdW-DF2": -0.69, "optB88-vdW": -0.69}, {"member": "bare Pt(111)", "note": "EtOH → C₂H₅O* + H*, by C–H scission.", "r²SCAN+rVV10": -0.25, "rev-vdW-DF2": -0.06, "optB88-vdW": -0.04}, {"member": "bare Ru(0001)", "note": "EtOH → C₂H₅O* + H*, by C–H scission.", "r²SCAN+rVV10": -0.45, "rev-vdW-DF2": -0.23, "optB88-vdW": -0.15}, {"member": "bare TiN(100)", "note": "EtOH → OEt* + H*, by O–H scission, with the H going to the face's N.", "r²SCAN+rVV10": -0.55, "rev-vdW-DF2": -0.4, "optB88-vdW": -0.46}, {"member": "bare W(110)", "note": "EtOH → OEt* + H*, by O–H scission.", "r²SCAN+rVV10": -0.83, "rev-vdW-DF2": -0.65, "optB88-vdW": -0.63}, {"member": "bare cubic TaN(100), distorted", "note": "EtOH → OEt* + H*, by O–H scission, on the face's metal atoms. Our TaN(100) has only three planes, which may be too few. ", "r²SCAN+rVV10": -0.48, "rev-vdW-DF2": -0.38, "optB88-vdW": -0.45}, {"member": "hydroxylated monoclinic ZrO₂(-111), with 4.5 bridging OH per nm²", "note": "OH* + EtOH → OEt* + H₂O. A path with no barrier was found. The face has rearranged under the bound molecule, in that 1 of its Zr–O bonds parted. The binding includes that, and no barrier to it was searched for."}, {"member": "methylated amorphous SiO₂ (a model of SiOCH), with 2.8 Si–CH₃ and 1.4 OH per nm²", "note": "OH* + EtOH → OEt* + H₂O. Another reaction is quicker, but mostly turns back (EtOH → OEt* + H*, by O–H scission, opening one of the face's Si–O bonds).", "r²SCAN+rVV10": 0.47, "rev-vdW-DF2": 0.49, "optB88-vdW": 0.41, "HSE06-D3(BJ)": 0.55, "ωB97M-V": 0.55}, {"member": "wurtzite CoO(0001) with 5.7 bridging OH per nm² (a model of cobalt's native oxide)", "note": "OH* + EtOH → OEt* + H₂O. A path with no barrier was found. Its rate, and any one energy for its whole equation, let the by-product leave as the product takes its settled form, which has more bonds to the face. No barrier to that was searched for, so the rate is an upper limit. The face has rearranged under the bound molecule, in that 1 of its Co–O bonds parted. The binding includes that, and no barrier to it was searched for. On the cobalt oxide, rev-vdW-DF2 and optB88-vdW nearly close the slab's gap (to 0.1 and 0.2 eV, against 0.9 in r²SCAN+rVV10 and 2.6 in HSE06-D3(BJ)), so their values there deserve less trust. For two layers' loss by heat they put the products 0.4 to 1.1 eV (18 to 36%) below r²SCAN+rVV10's, where HSE06-D3(BJ) put them 0.3 eV above."}, {"member": "β-Si₃N₄(0001) with 6.0 OH and 6.0 NH per nm²", "note": "OH* + EtOH → OEt* + H₂O.", "r²SCAN+rVV10": 1.41, "rev-vdW-DF2": 1.37, "optB88-vdW": 1.34, "HSE06-D3(BJ)": 1.5, "ωB97M-V": 1.53}]}, {"quantity": "the fastest reaction's barrier from the bound molecule, in eV"}, {"quantity": "the fastest reaction's effective free-energy barrier G at 250 °C and 10 Pa, in eV, such that its rate for a site is (kT/h) exp(−G/kT)"}]}